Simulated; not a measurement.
{"formula": "NaVIO6", "space_group": "P312", "property": "band gap", "method": {"name": "HSE06, without phonons or spin–orbit coupling, but for the values that name the coupling", "program": "dft", "known_error": "In our tests on seven magnetic oxides of Ti or V, HSE06's gap was 0.9 to 2.2 eV wider than the measured one."}, "notes": ["Whether the gap is direct is judged in the zone of the magnetic cell, which is twice as large as the crystal's primitive cell and folds its bands.", "Excitations within a partly filled d shell can absorb light far below this gap.", "That is with the moments along c, and is only an estimate, since a magnet's band edges may be other states in the two methods.", "The remaining notes are on the crystal's structure and ground state.", "r²SCAN can choose the wrong magnetic order, or give one to a crystal that really has none."], "caution": "The crystal's structure or ground state is in some doubt; see the notes after the results.", "values": {"band_gap_eV": 2.8, "gap_type": "indirect", "least_direct_gap_eV": 2.89, "band_gap_with_spin_orbit_eV": 2.8, "sizes_of_the_largest_moments_within_atomic_spheres_μB": {"V": 0.78}}, "structure": {"cell": {"a": 5.103, "c": 5.118}, "sites": [["Na", "1a", 0, 0, 0], ["V", "1d", "1/3", "2/3", 0.5], ["I", "1f", "2/3", "1/3", 0.5], ["O", "6l", 0.388, 0.0045, 0.7087]], "relaxed_in": "r²SCAN", "starting_structure": "a calculated one from the Alexandria database"}, "ground_state": {"method": "r²SCAN", "program": "dft", "energy_above_hull_meV_per_atom": 98, "band_gap_eV": 0.77, "band_gap_with_spin_orbit_eV": 0.78, "magnetic_order": "antiferromagnetic"}, "notes_on_the_results": {"notes": ["Spin–orbit coupling doesn't change the gap in r²SCAN on this structure, and so is taken not to change HSE06's.", "The remaining notes are on the crystal's structure and ground state.", "In its magnetic order, a distortion strains the crystal by up to 0.3% and shifts atoms by up to 0.01 Å, which is averaged out in the structure that is given."]}, "run_times": {"this_property": ["HSE06 single point with band energies (18 atoms, 36 k-points, bands at 6 k-points, spin-polarised): 2.5 min on 16 vCPUs (Intel Xeon)."]}}